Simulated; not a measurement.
{"subject": "Diffusion of one Ti adatom at a B step (with a triangular microfacet) of Re(0001)", "series": ["Adatoms at a B step (with a triangular microfacet) of Re(0001), in which the adatom changes", "Ti adatoms at a B step (with a triangular microfacet) of metals' close-packed faces, in which the substrate's metal changes"], "substrate": "The cell has Re₁₀₈ and one adatom, in 8.25 × 19.58 Å at 90°, and is 25.1 Å high. It was cut from the hcp crystal (a = 2.752 Å in r²SCAN+rVV10, and r²SCAN+rVV10's c/a of 1.618), with close-packed rows along x, and its lowest 54 atoms are held. The slab is the vicinal (1 0 -1 8) face, whose straight steps have no kinks and lie only four or five rows apart. The clean slab was relaxed in each semilocal method, also from one random shake, which found nothing lower by over 0.02 eV. No other reconstruction was tried, whatever the real face does.", "method": {"r²SCAN+rVV10": "Plane-wave PAW in the DFT code, with a cutoff of 450 eV (the middle of a smooth one), 4 × 2 k-points shifted off Γ, Gaussian smearing of 0.15 eV extrapolated to zero, and a dipole correction. Spin is collinear, with a free moment. Each site and saddle is converged to 0.03 eV/Å on DFT's own forces, and each saddle's DFT curvature along its path is negative or nearly zero, unless a doubt says otherwise. Forces had an SCF tolerance of 1e-6 eV an atom, which is looser than the default. Each energy had the default, and the program's search for lower electronic states.", "PBEsol": "Converged in the same way at its own lattice constant (-0.0%), with a cutoff of 420 eV. Its points began at r²SCAN+rVV10's, and it had no search of its own for other sites or paths.", "RPBE": "Converged in the same way at its own lattice constant (+1.2%), with a cutoff of 420 eV. Its points began at r²SCAN+rVV10's, and it had no search of its own for other sites or paths.", "search": "The learned potential PET-MAD-S v1.6.0, corrected to this case's 47 r²SCAN+rVV10 points, proposed the structures. From 17 unlike places it found 7 sites and traced 4 paths between sites, and 2 exchanges with one surface atom, of which DFT followed the lowest if it came within about 0.6 eV of the hops. Every energy here is DFT's, but which sites a saddle joins, and the stability of each point in other directions, rest on that corrected potential.", "left_out": "The energies have no zero-point or thermal part, and no spin–orbit coupling. The cell is neutral, and the surface has no defects but those named."}, "known_errors": ["Against 5 measured barriers along steps, r²SCAN+rVV10's median error is 35% (0.27 eV), and against 10 measured Ehrlich–Schwoebel barriers it is 0.15 eV (120% of their mean size), with 0.68 eV the worst. PBEsol's are 39% and 136%, and RPBE's 30% and 98%. Always guessing the median measured value would err by 18% and 0.05 eV (44%), so both miss our marks. It was noticed afterwards that one measured descent probably counts from a trap at the step's brink. Counted so, r²SCAN+rVV10's median error falls to 0.10 eV (85%), which still misses. Real steps have kinks, at which descent can be easier. On flat faces, mostly of metals, r²SCAN+rVV10's barriers have a median error of 26% against 87 measurements, which misses our mark of 20%.", "Against 26 measured adsorption energies of metal atoms, nearly all on metals, r²SCAN+rVV10's median error is 26% (0.53 eV; always guessing the measured median gives 15%), and it binds too strongly in 21. That misses our mark of 10%.", "A harder search from other starts, begun on another potential, was made for 7 random cases of this sort (1 slower one had not ended, and may do worse). It changed none of 27 barriers by over 0.03 eV, and 1 more had a value in only one of the searches. Rearranged structures are only met by chance, and it met one over 0.1 eV below the usual search's lowest in none of those cases.", "In 4 random cases at steps, one more layer with a finer k-mesh and more vacuum changed barriers by a mean of 0.02 eV (4% of their mean size) and at most 0.05 eV, and adsorption energies by a mean of 0.01 eV (1% or less of their mean size) and at most 0.01 eV. It changed one case's Ehrlich–Schwoebel barriers by more, from +0.09 to -0.06 eV by a hop, and from -0.07 to -0.16 by exchange. Wider terraces weren't tried. "], "meanings": "An adsorption energy is from the clean slab and the free atom, and is negative where the atom binds. The terrace's hop runs along the step, between the first and second rows behind the edge's own. A barrier for descending counts from the lowest site at the brink, or from the terrace's if the brink has none. An Ehrlich–Schwoebel barrier is the descent's saddle less that of the terrace's hop. In an exchange the adatom takes the place of an atom of the edge, and pushes it out to the step's foot. Exchange on the terrace and along the foot isn't covered, though on some (100) faces it is the terrace's easier move.", "energies_eV": {"barrier for hopping on the terrace": {"r²SCAN+rVV10": 0.106}, "barrier for hopping along the step's foot": {"r²SCAN+rVV10": 0.005, "PBEsol": 0.039, "RPBE": 0.0}, "barrier for descending by a hop": {"r²SCAN+rVV10": 1.163, "PBEsol": 1.19, "RPBE": 1.075}, "Ehrlich–Schwoebel barrier, by a hop": {"r²SCAN+rVV10": 1.175, "PBEsol": 1.147, "RPBE": 1.041}, "barrier for descending by exchange": {"r²SCAN+rVV10": 1.178, "PBEsol": 1.159, "RPBE": 1.099}, "Ehrlich–Schwoebel barrier, by exchange": {"r²SCAN+rVV10": 1.19, "PBEsol": 1.116, "RPBE": 1.064}, "energy at the step's foot, from the terrace": {"RPBE": -0.615}, "adsorption energy at the step's foot": {"r²SCAN+rVV10": -5.721, "PBEsol": -6.663, "RPBE": -5.465}}, "agreement_between_methods": ["The barrier for hopping along the step's foot spans 0.039 eV among these 3 methods, or 266% of their mean size.", "The adsorption energy at the step's foot spans 1.198 eV among these 3 methods, or 20% of their mean size.", "Of descent by a hop and descent by exchange, descent by a hop is lower in RPBE, while descent by exchange is lower in PBEsol, while the two lie within 0.02 eV in r²SCAN+rVV10.", "They agree on the sign of each energy that more than one of them gives."], "rates_per_second": {"about": "At 25, 100, 250 and 400 °C, for crossing one copy of that saddle from the site that its barrier counts from, by transition-state theory with no tunnelling or recrossing. Every method takes r²SCAN+rVV10's prefactors, which treat the adatom alone, on a held slab, as a quantum harmonic oscillator. The prefactors haven't been checked against measurements, and an error of 0.1 eV in a barrier changes a rate 49-fold at 25 °C and 5.6-fold at 400 °C.", "hopping on the terrace": {"prefactor": "2.2e12, 2.2e12, 2.2e12, 2.2e12 (from vibrations of 3.0, 3.3 and 7.7 THz at the site, and 4.5 and 7.6 THz across the saddle)", "note": "The barrier is under 3 kT from 250 °C in r²SCAN+rVV10, PBEsol and RPBE. The motion is then no longer by separate hops, and the rate is only a scale.", "r²SCAN+rVV10": "3.6e10, 8.2e10, 2.1e11, 3.5e11", "PBEsol": "3.2e10, 7.4e10, 2.0e11, 3.4e11", "RPBE": "2.1e10, 5.4e10, 1.6e11, 2.8e11", "fastest_over_slowest": "1.7, 1.5, 1.3, 1.3"}, "hopping along the step's foot": {"prefactor": "3.7e12, 3.6e12, 3.6e12, 3.6e12 (from vibrations of 2.5, 6.5 and 7.7 THz at the site, and 5.0 and 7.0 THz across the saddle)", "note": "The barrier is under 3 kT from 25 °C in r²SCAN+rVV10, PBEsol and RPBE. The motion is then no longer by separate hops, and the rate is only a scale.", "r²SCAN+rVV10": "3.0e12, 3.1e12, 3.2e12, 3.3e12", "PBEsol": "8.1e11, 1.1e12, 1.5e12, 1.8e12", "RPBE": "3.7e12, 3.6e12, 3.6e12, 3.6e12", "fastest_over_slowest": "4.6, 3.4, 2.4, 2"}, "descending by a hop": {"prefactor": "3.2e12, 3.2e12, 3.2e12, 3.2e12 (from vibrations of 3.0, 3.2 and 7.7 THz at the site, and 3.6 and 6.6 THz across the saddle)", "r²SCAN+rVV10": "7.1e-8, 6.3e-4, 2.0e1, 6.2e3", "PBEsol": "2.5e-8, 2.7e-4, 1.1e1, 3.9e3", "RPBE": "2.2e-6, 9.7e-3, 1.4e2, 2.8e4", "fastest_over_slowest": "88, 36, 13, 7.3"}, "descending by exchange": {"prefactor": "2.2e12, 2.2e12, 2.2e12, 2.2e12 (assumed to be that for hopping on the terrace, so these rates may be tenfold off or more)", "r²SCAN+rVV10": "2.7e-8, 2.7e-4, 9.9e0, 3.3e3", "PBEsol": "5.6e-8, 4.9e-4, 1.5e1, 4.6e3", "RPBE": "5.8e-7, 3.2e-3, 5.7e1, 1.3e4", "fastest_over_slowest": "22, 12, 5.8, 3.9"}}, "sites_and_saddles_in_r²SCAN+rVV10": {"terrace site": {"nearest_neighbours_A": "1 Re at 2.52, 2 Re at 2.53", "distance_beyond_the_edge's_row_A": -3.13, "height_over_the_edge's_row_A": 2.03, "most_displaced_atom_of_the_slab": "Re, by 0.08 Å", "adatom's_Bader_charge_e": 0.98, "adatom's_Hirshfeld_moment_muB": 0.98, "cell's_moment_muB": 1.0, "change_in_the_work_function_eV": -0.59, "atoms_around_the_adatom_A": "Ti 0.00 0.00 0.00; Re 0.00 -1.10 -2.26; Re 1.42 1.27 -1.67; Re -1.42 1.27 -1.67; Re 2.75 -1.03 -2.26; Re -2.75 -1.03 -2.26; Re 0.00 3.49 -1.28"}, "saddle on the terrace": {"energy_over_the_terrace_site_eV": 0.106, "nearest_neighbours_A": "1 Re at 2.43, 1 Re at 2.44", "distance_beyond_the_edge's_row_A": -3.53, "height_over_the_edge's_row_A": 2.03, "most_displaced_atom_of_the_slab": "Re, by 0.10 Å", "adatom's_Bader_charge_e": 0.98, "adatom's_Hirshfeld_moment_muB": 1.08, "cell's_moment_muB": 1.19, "change_in_the_work_function_eV": -0.57, "adatom's_rough_share_of_the_motion_along_the_path": 0.96, "atoms_around_the_adatom_A": "Ti 0.00 0.00 0.00; Re 0.66 1.71 -1.60; Re -0.81 -0.72 -2.19; Re 1.97 -0.65 -2.13; Re -2.11 1.61 -1.57; Re 0.60 -2.95 -2.71; Re 3.36 1.64 -1.63; Re 0.60 0.60 -4.02; Re -0.77 3.89 -1.19"}, "site at the brink": {"energy_over_the_terrace_site_eV": 0.118, "nearest_neighbours_A": "1 Re at 2.44, 1 Re at 2.51, 1 Re at 2.52", "distance_beyond_the_edge's_row_A": -1.42, "height_over_the_edge's_row_A": 1.97, "most_displaced_atom_of_the_slab": "Re, by 0.09 Å", "adatom's_Bader_charge_e": 0.97, "adatom's_Hirshfeld_moment_muB": 0.86, "cell's_moment_muB": 0.75, "change_in_the_work_function_eV": -0.53, "atoms_around_the_adatom_A": "Ti 0.00 0.00 0.00; Re 0.00 1.90 -1.54; Re 1.42 -0.45 -2.03; Re -1.43 -0.44 -2.02; Re 2.73 1.81 -1.60; Re -2.74 1.82 -1.60; Re 0.00 -2.69 -2.60; Re 0.00 0.88 -3.86"}, "saddle of the descent by a hop": {"energy_over_the_terrace_site_eV": 1.281, "nearest_neighbours_A": "2 Re at 2.43", "distance_beyond_the_edge's_row_A": 0.79, "height_over_the_edge's_row_A": 1.81, "most_displaced_atom_of_the_slab": "Re, by 0.09 Å", "adatom's_Bader_charge_e": 0.85, "adatom's_Hirshfeld_moment_muB": 1.15, "cell's_moment_muB": 1.26, "change_in_the_work_function_eV": -0.61, "adatom's_rough_share_of_the_motion_along_the_path": 0.96, "atoms_around_the_adatom_A": "Ti 0.00 0.00 0.00; Re 1.45 -0.39 -1.91; Re -1.45 -0.38 -1.91; Re 0.00 -2.58 -2.38; Re 0.00 1.03 -3.61; Re 2.74 -2.63 -2.42; Re -2.74 -2.63 -2.42"}, "saddle of the descent by exchange": {"energy_over_the_terrace_site_eV": 1.296, "nearest_neighbours_A": "1 Re at 2.39, 1 Re at 2.46, 1 Re at 2.67, 1 Re at 2.87", "distance_beyond_the_edge's_row_A": -0.73, "height_over_the_edge's_row_A": 1.52, "most_displaced_atom_of_the_slab": "Re, by 0.97 Å, with its neighbours 1 Ti at 2.39, 1 Re at 2.45, 1 Re at 2.49 Å", "adatom's_Bader_charge_e": 1.0, "adatom's_Hirshfeld_moment_muB": 0.19, "cell's_moment_muB": 0.25, "change_in_the_work_function_eV": -0.43, "adatom's_rough_share_of_the_motion_along_the_path": 0.26, "atoms_around_the_adatom_A": "Ti 0.00 0.00 0.00; Re -0.49 2.01 -1.20; Re 1.09 -1.35 -1.75; Re -1.66 -1.16 -1.74; Re 2.35 1.02 -1.30; Re -3.14 1.05 -1.32; Re -0.35 0.16 -3.58; Re 1.05 2.47 -3.11"}, "site at the step's foot": {"nearest_neighbours_A": "1 Re at 2.32, 1 Re at 2.44, 2 Re at 2.72", "distance_beyond_the_edge's_row_A": 2.22, "height_over_the_edge's_row_A": -0.04, "most_displaced_atom_of_the_slab": "Re, by 0.17 Å", "adatom's_Bader_charge_e": 1.08, "adatom's_Hirshfeld_moment_muB": 0.0, "change_in_the_work_function_eV": -0.2, "atoms_around_the_adatom_A": "Ti 0.00 0.00 0.00; Re 0.00 -2.30 -0.35; Re 0.00 1.66 -1.79; Re -1.38 -0.77 -2.21; Re 1.38 -0.77 -2.21; Re -2.75 -2.16 -0.46; Re 2.76 -2.16 -0.46; Re -2.76 1.57 -1.82; Re 2.76 1.57 -1.82; Re 0.00 -3.10 -2.80"}, "saddle along the step's foot": {"energy_over_the_terrace_site_eV": -0.68, "nearest_neighbours_A": "1 Re at 2.51, 1 Re at 2.52, 1 Re at 2.59, 1 Re at 2.85, 1 Re at 2.96", "distance_beyond_the_edge's_row_A": 2.24, "height_over_the_edge's_row_A": -0.06, "most_displaced_atom_of_the_slab": "Re, by 0.19 Å", "adatom's_Bader_charge_e": 1.12, "adatom's_Hirshfeld_moment_muB": 0.19, "cell's_moment_muB": 0.26, "change_in_the_work_function_eV": -0.2, "adatom's_rough_share_of_the_motion_along_the_path": 0.91, "atoms_around_the_adatom_A": "Ti 0.00 0.00 0.00; Re 1.02 -2.26 -0.38; Re -0.44 -0.81 -2.35; Re 1.00 1.59 -1.79; Re -1.83 -2.13 -0.43; Re -1.80 1.54 -1.77; Re 2.29 -0.78 -2.04; Re -3.17 -0.80 -2.14; Re -0.41 3.84 -1.29"}}, "clean_surface": {"work_function_eV": {"r²SCAN+rVV10": 4.77, "PBEsol": 4.76, "RPBE": 4.51}}, "free_atom": {"moment_muB": {"r²SCAN+rVV10": 4.0, "PBEsol": 4.0, "RPBE": 3.7}, "note": "Each is that method's lowest state, while the real atom has 2 unpaired electrons (by ASE's table)."}, "run_times": ["r²SCAN+rVV10 relaxation of a bulk metal in the DFT code (2 atoms): 15 s on 8 vCPUs (AMD EPYC).", "r²SCAN+rVV10 relaxation of a clean slab (108 atoms): 2,513 s on 16 vCPUs (AMD EPYC 9755).", "search for sites and paths on the learned potential PET-MAD-S v1.6.0 (109 atoms): 474 s on 8 vCPUs (Intel Xeon).", "r²SCAN+rVV10 single points that steer the search in the DFT code, 6 runs (109 atoms): 22 to 32 s each on one H100.", "search for sites and paths on the learned potential PET-MAD-S v1.6.0, corrected to the DFT points so far, 4 runs (109 atoms): 465 to 709 s each on 8 vCPUs (AMD EPYC, Intel Xeon).", "r²SCAN+rVV10 points that settle a minimum, and its search for lower states, in the DFT code, 6 runs (109 atoms): 56 to 111 s each on one H100.", "r²SCAN+rVV10 points that settle a saddle, and its search for lower states, in the DFT code, 4 runs (109 atoms): 79 to 133 s each on one H100.", "r²SCAN+rVV10 single point of a clean slab, with the search for lower states, in the DFT code (108 atoms): 2,092 s on 16 vCPUs (AMD EPYC 9755).", "r²SCAN+rVV10 states of a free atom in the DFT code (1 atoms): 146 s on 8 vCPUs (AMD EPYC).", "r²SCAN+rVV10 single points for the adatom's vibrations in the DFT code, 6 runs (109 atoms): 40 to 109 s each on one H100.", "PBEsol relaxation of a bulk metal in the DFT code (2 atoms): 9 s on 8 vCPUs (AMD EPYC).", "PBEsol relaxation of a clean slab, 2 runs (108 atoms): 116 to 790 s each on 16 vCPUs (AMD EPYC, AMD EPYC 9755).", "PBEsol single point of a clean slab, with the search for lower states, in the DFT code (108 atoms): 512 s on 16 vCPUs (AMD EPYC).", "PBEsol states of a free atom in the DFT code (1 atoms): 24 s on 8 vCPUs (AMD EPYC).", "PBEsol points that settle a minimum, and its search for lower states, in the DFT code, 3 runs (109 atoms): 47 to 105 s each on one H100.", "PBEsol points that settle a saddle, and its search for lower states, in the DFT code, 4 runs (109 atoms): 78 to 87 s each on one H100.", "RPBE relaxation of a bulk metal in the DFT code (2 atoms): 8 s on 8 vCPUs (AMD EPYC).", "RPBE relaxation of a clean slab, 2 runs (108 atoms): 121 to 845 s each on 16 vCPUs (AMD EPYC, AMD EPYC 9755).", "RPBE single point of a clean slab, with the search for lower states, in the DFT code (108 atoms): 647 s on 16 vCPUs (AMD EPYC).", "RPBE states of a free atom in the DFT code (1 atoms): 65 s on 8 vCPUs (AMD EPYC).", "RPBE points that settle a minimum, and its search for lower states, in the DFT code, 3 runs (109 atoms): 55 to 75 s each on one H100.", "RPBE points that settle a saddle, and its search for lower states, in the DFT code, 4 runs (109 atoms): 54 to 108 s each on one H100."]}